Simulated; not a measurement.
{"formula": "Ag2PbNpBr8", "space_group": "P-1", "property": "electric field gradients and quadrupole couplings", "method": {"name": "r²SCAN+U (U = 1 eV on Np)", "program": "dft", "known_error": "In our tests on 74 crystals, none a known magnet or with a U, 83 quadrupole couplings lay typically 10% from the measured ones, but small ones can be far off, and in four salts with nearly degenerate d orbitals Fe's Mössbauer splittings were mostly 1.6 to 3 times too large."}, "notes": ["The gradients are for atoms at rest. Vzz is the tensor's principal value of largest size. A coupling is the size of eQVzz/h, for the isotope's tabulated quadrupole moment Q (Stone, IAEA, INDC(NDS)-0833, 2021). A site's number counts its element's sites in the structure's order.", "Spin–orbit coupling is left out, which can move the gradients at and beside Pb and Np. In our tests it moved some heavy elements' by next to nothing, and Bi's in Bi₂Se₃ by over half.", "We haven't compared a gradient at Pb with measurement, so the known error doesn't cover it.", "The gradients are those of the magnetic state, whose order, uneven filling of the orbitals or slight distortion can give a site a gradient or an asymmetry that the structure's symmetry forbids. Where it makes a site's atoms differ, the largest is given. An NQR line leaves out the hyperfine field of that order, which would split it.", "The remaining notes are on the crystal's structure and ground state.", "The ground state's moments on neptunium are the spins alone, without the orbital moments that spin–orbit coupling brings. The real moments on neptunium, and their order, may be quite different, or they may vanish.", "r²SCAN+U can choose the wrong magnetic order, or give one to a crystal that really has none."], "caution": "Some of these results are doubtful; see the notes after them.", "values": {"sites": {"Ag": {"Vzz_1e21_V_per_m2": -6.5, "asymmetry": 0.62}, "Pb": {"Vzz_1e21_V_per_m2": -19.4, "asymmetry": 0.7}, "Np": {"Vzz_1e21_V_per_m2": null}, "Br1": {"Vzz_1e21_V_per_m2": -11.3, "asymmetry": 0.21, "Vzz_axis": "at 76° to its shortest bond (to Np)", "isotope": "79Br", "quadrupole_coupling_size_MHz": 84.3, "highest_NQR_line_MHz": 42.5}, "Br2": {"Vzz_1e21_V_per_m2": -13.8, "asymmetry": 0.49, "Vzz_axis": "at 88° to its shortest bond (to Np)", "isotope": "79Br", "quadrupole_coupling_size_MHz": 103, "highest_NQR_line_MHz": 53.5}, "Br3": {"Vzz_1e21_V_per_m2": -14.5, "asymmetry": 0.81, "Vzz_axis": "at 89° to its shortest bond (to Ag)", "isotope": "79Br", "quadrupole_coupling_size_MHz": 108, "highest_NQR_line_MHz": 59.6}, "Br4": {"Vzz_1e21_V_per_m2": -12.1, "asymmetry": 0.9, "Vzz_axis": "at 86° to its shortest bond (to Ag)", "isotope": "79Br", "quadrupole_coupling_size_MHz": 90.1, "highest_NQR_line_MHz": 50.8}}}, "structure": {"cell": {"a": 6.961, "b": 7.084, "c": 8.834, "alpha": 72.17, "beta": 89.56, "gamma": 78.56}, "sites": [["Ag", "2i", 0.4839, 0.3231, 0.1862], ["Pb", "1a", 0, 0, 0], ["Np", "1b", 0, 0, 0.5], ["Br", "2i", 0.0896, 0.2615, 0.2062], ["Br", "2i", 0.1278, 0.2235, 0.6728], ["Br", "2i", 0.3694, 0.7632, 0.5216], ["Br", "2i", 0.405, 0.745, 0.0808]], "relaxed_in": "r²SCAN+U (U = 1 eV on Np)", "starting_structure": "a calculated one from the Alexandria database"}, "ground_state": {"method": "r²SCAN+U", "program": "dft", "energy_above_hull_meV_per_atom": 18, "magnetic_order": "ferromagnetic", "kind_of_order_is_decided_in_this_method": false}, "notes_on_the_results": {"notes": ["In 10²¹ V/m², Vzz comes out as +13.7 (asymmetry 0.50) at Np. That isn't given as a value, since the f shell may be partly filled, and this calculation can't be relied on for which of its orbitals are filled.", "By Löwdin's projections, Br2's p orbital along the axis of Vzz holds 1.86 electrons, and the two across it 1.72 each on average; Br3's p orbital along the axis of Vzz holds 1.86 electrons, and the two across it 1.73 each on average; Br4's p orbital along the axis of Vzz holds 1.90 electrons, and the two across it 1.80 each on average. These counts move charge from anions to cations, so they compare only between sites with like neighbours, and to about 0.03 electron. In our tests an imbalance of under 0.2 electron followed the gradient poorly.", "Where the asymmetry is near 1, Vzz's sign and axis say little.", "The remaining notes are on the crystal's structure and ground state.", "The magnetic order is undecided, since the lowest states are too close to rank with confidence.", "The gap depends on the order: in r²SCAN+U and on the same k-points, another state, with opposed spins and no net moment, has a gap that is 0.05 eV wider.", "The electrons with a U may settle in several states, and this is the lowest that a search found in this cell."]}, "run_times": {"this_property": ["r²SCAN+U single point with electric field gradients (12 atoms, 120 k-points, spin-polarised): 96 s on 16 vCPUs (Intel Xeon).", "r²SCAN+U single point (12 atoms, 120 k-points, spin-polarised): 1.7 min on 16 vCPUs (Intel Xeon).", "Together these used 53 vCPU-minutes."]}}